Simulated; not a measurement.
{"formula": "C6H8Cl2O4Pb2", "space_group": "P2_1/c", "property": "Bader charges", "method": {"name": "r²SCAN+rVV10, with Bader's analysis of the density", "program": "our DFT code", "known_error": "In our tests on over 100 crystals, our DFT code's and VASP's mean charges of an element differed by 0.01 e in the median, and by about 0.3 e at most, in perchlorates, where our DFT code's match a calculation with all the electrons."}, "notes": ["Sites are numbered by element in the order of the structure's list, and are given only where an element's atoms differ by 0.05 e or more.", "A Bader charge is not an oxidation state: in a salt it's usually smaller, and in an alloy it also counts how the atoms share the space.", "Our own script averages the atoms' charges, and gives any maximum of the density on a bond between two like atoms of a non-metal or metalloid to those atoms.", "The values leave out spin–orbit coupling.", "The remaining notes are on the crystal's structure and ground state.", "The gap in r²SCAN+rVV10 is typically 20 to 30% too narrow, by our tests.", "With spin–orbit coupling a gap in r²SCAN+rVV10 is usually too narrow, so it needn't be nearer the real one than the gap without."], "structure": {"cell": {"a": 4.166, "b": 27.724, "c": 5.542, "beta": 129.88}, "sites": [["Pb", "4e", -0.026, 0.1751, 0.1742], ["H", "4e", 0.0305, 0.5412, 0.1987], ["H", "4e", 0.1396, 0.5397, 0.7013], ["H", "4e", 0.2511, 0.0701, 0.8261], ["H", "4e", 0.4563, 0.5141, 0.2602], ["C", "4e", 0.0728, 0.5576, 0.8408], ["C", "4e", 0.1257, 0.5231, 0.0775], ["C", "4e", 0.3364, 0.6025, 0.9782], ["O", "4e", 0.4506, 0.6219, 0.8367], ["O", "4e", 0.4482, 0.6195, 0.2349], ["Cl", "4e", 0.0877, 0.2133, 0.7309]], "relaxed_in": "r²SCAN+rVV10", "starting_structure": "a measured one from the Crystallography Open Database"}, "values": {"mean_charges_e": {"Pb": 1.46, "H": 0.03, "C": 0.56, "O": -1.28, "Cl": -0.7}, "charges_of_unlike_sites_e": {"H1": 0.0, "H2": 0.01, "H3": 0.1, "H4": -0.01, "C1": -0.01, "C2": 0.04, "C3": 1.66}, "mean_basin_volumes_Å3": {"Pb": 21.7, "H": 5.8, "C": 6.9, "O": 14.6, "Cl": 27.8}}, "ground_state": {"method": "r²SCAN+rVV10", "program": "our DFT code", "energy_above_hull_meV_per_atom": 83, "magnetic_order": "none"}, "run_times": {"this_property": ["Our DFT code, r²SCAN+rVV10 single point with Bader charges (44 atoms, 84 k-points): 33 s on 16 vCPUs (AMD EPYC)."]}}